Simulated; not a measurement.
{"formula": "GdAlO3", "space_group": "R-3c", "property": "Bader charges", "method": {"name": "r²SCAN, with Bader's analysis of the density", "program": "our DFT code", "known_error": "In our tests on over 100 crystals, our DFT code's and VASP's mean charges of an element differed by 0.01 e in the median, and by about 0.3 e at most, in perchlorates, where our DFT code's match a calculation with all the electrons."}, "notes": ["A Bader charge is not an oxidation state: in a salt it's usually smaller, and in an alloy it also counts how the atoms share the space.", "Our own script averages the atoms' charges, and gives any maximum of the density on a bond between two like atoms of a non-metal or metalloid to those atoms.", "The remaining notes are on the crystal's structure and ground state.", "The gap in r²SCAN is typically 20 to 30% too narrow, by our tests.", "r²SCAN can choose the wrong magnetic order, or give one to a crystal that really has none."], "values": {"mean_charges_e": {"Gd": 2.16, "Al": 2.6, "O": -1.58}, "mean_basin_volumes_Å3": {"Gd": 13.6, "Al": 3.0, "O": 11.6}}, "structure": {"cell": {"a": 5.29, "c": 12.74}, "sites": [["Gd", "6a", 0, 0, 0.25], ["Al", "6b", 0, 0, 0], ["O", "18e", 0.4347, 0, 0.25]], "relaxed_in": "r²SCAN", "starting_structure": "a calculated one from the Open Quantum Materials Database"}, "ground_state": {"method": "r²SCAN", "program": "our DFT code", "energy_above_hull_meV_per_atom": 10, "magnetic_order": "antiferromagnetic"}, "notes_on_the_results": {"notes": ["The remaining notes are on the crystal's structure and ground state.", "The crystal lies 10 meV per atom above another structure of this formula, a measured one (COD 2014561) in space group Pnma."]}, "run_times": {"this_property": ["Our DFT code, r²SCAN single point with Bader charges (10 atoms, 7×7×7 k-mesh, spin-polarised): 34 s on 4 vCPUs (AMD EPYC)."]}}